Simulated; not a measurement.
{"material": "Fm-3m AcH₂(111) on Pnma Co₂Si(101)", "family": "joints between two conductors", "design": {"substrate": "Co2Si", "film": "AcH2", "fit": 1}, "method": "Our DFT code. r²SCAN+rVV10 with PAW at 480 eV and a dipole correction, on two stoichiometric slabs that meet at one interface, in vacuum. Each slab is about 12 Å thick. The learned potential PET-MAD, with D3, thins the strained film, relaxes each slab's far face, and searches the placings of a few stored endings. It moves a magnetic metal, and some other magnets, only as a whole, and those thin as a usual metal does. For up to three pairs of endings, DFT then relaxes up to 6 Å on each side of the interface, with the rest of the film rigid, and the same atoms of each slab alone. The values are those of the pair with the highest work of separation less the cost of its two cuts, which is the potential's less what the bare slabs gain in DFT. The crystals were relaxed once beforehand in VASP's r²SCAN+rVV10, and PET-MAD ranked their faces.", "check_against_measurements": {"summary": "The works were compared with published values for 30 pairs. The 6 pairs of solid elements, whose values rest on estimated surface energies, were 0.27 J/m² off (root mean square), but the 24 of a metal on a carbide, nitride or boride, mostly measured as liquid drops and then raised by 28% (the median by which the solid metals' calculated surface energies exceed their liquids' measured surface tensions), were 1.3 J/m² too high on average, and their differences hardly beat predicting none (1.15 against 1.26 J/m²). The work functions of 41 faces, nearly all of elements, were 0.31 eV off, and 0.11 eV too low on average. Works between other compounds, and the distance, are unchecked. About a fifth of the library was added after this comparison: most of its magnets, ordered alloys and semimetals, every crystal of over 24 atoms, and those with Pr, Nd or a noble gas.", "properties": {"work of separation": {"bar": "missed, with an error in a change of 1.18 J/m², against a bar of 0.45 and 1.44 for predicting no change", "least_change_taken_as_resolved": "1.45 J/m²"}, "contact potential": {"bar": "missed, with an error in a change of 0.41 eV, against a bar of 0.30 and 0.82 for predicting no change", "least_change_taken_as_resolved": "0.45 eV"}}}, "no_result": "In the learned potential PET-MAD the two crystals' atoms mix at once, so the search found no abrupt interface."}